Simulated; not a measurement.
{"formula": "ScPdAl4", "space_group": "Cmcm", "property": "optical response and colour of a metal", "method": {"name": "r²SCAN", "program": "dft", "known_error": "In our tests on 21 metals, its reflectance near 633 nm missed the measured one by 4 percentage points in the median, but by 19 to 28 in copper, TiN and AuAl₂, and in an earlier test by 38 in VN."}, "notes": ["The spectrum is that of independent particles, without local fields or spin–orbit coupling. The free electrons' damping isn't calculated, but taken as 0.1 eV. The transitions between bands are smeared by 0.1 eV, and their lifetimes, which would smooth peaks and dips, are left out.", "A reflectance is a flat surface's at normal incidence, and the colour is that of its mirror reflection in daylight. They and ε are means over polarisations. The film is free-standing and has that mean ε, and the sunlight is AM1.5G. The sphere is far smaller than the wavelength, and a value for a range is a mean over photon energy.", "The lowest plasmon is taken as the first energy at which ε₁ rises through zero with an ε₂ under 2, or under 5 if that zero is sharp. The strongest peak of energy loss can lie far higher. Over 8 eV ε₁ often grazes zero, so the plasmon can be many eV wide, and another zero could have counted. Its energy hasn't been tested against measurement."], "structure": {"cell": {"a": 4.07, "b": 15.202, "c": 6.681}, "sites": [["Sc", "4c", 0, 0.3803, 0.25], ["Pd", "4c", 0, 0.7279, 0.25], ["Al", "4a", 0, 0, 0], ["Al", "4c", 0, 0.5675, 0.25], ["Al", "8f", 0, 0.1787, 0.0502]], "relaxed_in": "r²SCAN", "starting_structure": "a calculated one from the Alexandria database"}, "values": {"unscreened_plasma_energy_of_free_electrons_eV": 4.09, "least_unscreened_plasma_energy_over_polarisations_eV": 2.63, "polarisation_of_plasmon_and_onset": "along a", "lowest_plasmon_eV": 15.58, "interband_onset_eV": null, "reflectance_percent": {"450 nm": 62, "550 nm": 61, "633 nm": 60, "650 nm": 60}, "permittivity_at_633_nm": {"ε1": 0.04, "ε2": 29}, "interband_ε2": {"0.5 eV": 53, "0.75 eV": 40, "1 eV": 36, "1.25 eV": 34, "1.5 eV": 36, "2 eV": 29, "3 eV": 17, "5 eV": 7.2}, "colour_CIELAB": {"L*": 82, "a*": -1, "b*": 0, "C*": 1}, "sunlight_absorbed_by_an_opaque_piece_percent": 38, "daylight_through_a_10_nm_film_percent": 15, "width_of_hyperbolic_range_eV": 0.0, "absorption_of_a_small_sphere_in_water_um2_per_um3": {"400 to 700 nm": 11, "700 to 1350 nm": 4.0}, "mean_interband_ε2_from_800_to_2500_nm": 38}, "ground_state": {"method": "r²SCAN", "program": "dft", "energy_above_hull_meV_per_atom": 80, "magnetic_order": "none"}, "notes_on_the_results": {"notes": ["The free electrons' plasma energy is 4.09 eV (5.2 along a, 2.6 along b and 4.1 along c). The plasmon is given for light polarised along a, where the crystal conducts best. That polarisation's ε₁ first rises through zero at 1.03 eV, but with an ε₂ of 26 that is too damped to count as a plasmon. The lowest zero that is sharp, or has little loss, is the plasmon at 15.58 eV.", "For light polarised along a, the ε₂ of the transitions between bands is already over 1 at 0.3 eV, the lowest energy that is looked at, so no onset is given. A clear window, in which it stays under 1 just above the plasmon, is looked for only where the plasmon lies under 5 eV.", "At 633 nm, by axis, ε is −2.1 + 28i along a, 3.8 + 29i along b and −1.6 + 30i along c. Depending on the polarisation, it reflects 60% along a, 58% along b and 61% along c, a contrast of 3 points.", "The absorption of a small sphere of it in water has no strong, clear peak between 0.5 and 5 eV, but rises to 65 μm² per μm³ by 5 eV. The sphere's plasmon needs ε₁ near −3.5 and a small ε₂.", "From 0.39 eV to 1.13 eV, ε₁ is negative for one polarisation and positive for another, and that is the widest of several such stretches. But to count as hyperbolic it has to be larger in size than ε₂ in both, and no such range is 0.05 eV wide. Within that stretch it comes nearest at 0.84 eV, where ε is −16 + 25i along a, 23 + 43i along b and −17 + 48i along c."]}, "run_times": {"this_property": ["r²SCAN single point with independent-particle optics (12 atoms, 360 k-points, 180-point k-mesh for the optics, 124 bands, k·p interpolation between the k-points): 2.9 min on 4 vCPUs (Intel Xeon)."]}}